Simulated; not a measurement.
{"step": "Rh(acac)(cod)* + O* → Rh(cod)* + CH3C(O)2CHC(CH3)O*", "abbreviations": {"acac": "acetylacetonate, C5H7O2", "cod": "1,5-cyclooctadiene, C8H12"}, "face": "Rh(211)", "about": "Part of a network of reactions for the thermal atomic layer deposition of Rh on itself. The slab was cut from the crystal at rev-vdW-DF2's lattice (a = 3.811 Å), and is 8.4 Å thick, with its lowest 50% of atoms held. It has (111) terraces three atoms wide, between (100) steps. In rev-vdW-DF2's tests of this slab with Cl, CO and an adatom, a finer k-mesh than the energies' moved an energy of adsorption by up to 0.02 eV (1.3%), a wider cell (where the site was the same) by 0.006 eV (0.4%), and more held layers by 0.03 eV (1.7%), where the percentages are of those energies' mean size. The clean slab has no moment in rev-vdW-DF2, but r²SCAN+rVV10 has a magnetic state that is 2 meV an atom lower, which isn't used.", "method": "Plane-wave PAW DFT in our DFT code. rev-vdW-DF2 made the structures and vibrations, from starts that learned potentials proposed, and r²SCAN+rVV10, optB88-vdW and RPBE are single points on those structures. optB88-vdW is close kin to rev-vdW-DF2, so their agreement shows little, and RPBE has no dispersion, so it binds large fragments too weakly. A star marks what is adsorbed. Each fragment is alone in its cell on a clean face, where a film that grows is crowded and rough. Energies are electronic, with no zero-point energy unless they say so. The slab is Rh120, with its lowest 60 atoms held, in a cell of 1.78 nm² by 27.5 Å, with a dipole correction. Its k-mesh is 2×2 shifted for structures and 2×2 shifted for energies, which are extrapolated from a Gaussian smearing of 0.2 eV. Each energy had a search for lower electronic states. rev-vdW-DF2's also tested for a magnet, and the other methods have spin only where it found one. Wavenumbers are with the slab held still, so by the reduced mass the stretch of a bond to one of its atoms is too low, by up to about half where that atom is much the lighter. Reactants and products are each at their lowest found, and apart, from runs that aren't among those timed here. For a metal complex that any cycle doses, a whole silane, H2, O2, O3 and N2O, that is only among the forms in which it lands from the gas. Atoms count as bonded within 1.22 times the sum of their covalent radii plus 0.1 Å, and hollows of different stacking aren't told apart.", "search": "The learned potential PET-MAD began 64 scans, and refined the lowest. Another learned potential climbed from 32 copies of the lowest tops. A second search began from a low pose of Rh(acac)(cod)* that DFT had relaxed. DFT tried 4 of the lowest paths, and a lower one may exist. Moves between sites and conformers are taken to be faster than the step. One calculator jumped between all these structures, which is the likely cause of any warning on its trajectory's energy.", "known_errors": ["Against 15 barriers of small molecules on Ru, Rh, Ir and NiAl, derived from measurements (three are those of functionals that match molecular beams, one of them RPBE), the mean absolute error was 0.41 eV (46% of the mean size) in rev-vdW-DF2, 0.50 (55%) in r²SCAN+rVV10, 0.35 (39%) in optB88-vdW and 0.16 (18%) in RPBE. On average rev-vdW-DF2 put the 7 from the gas 0.56 eV (77%) too low, the 5 splittings on the surface 0.29 eV (31%) too low and the 3 recombinations 0.28 eV (22%) too high. In rev-vdW-DF2, 29 differences between them of over 0.2 eV (0.87 on average) were 58% off, and 86% had the right sign. So rev-vdW-DF2 missed our pass mark (0.2 eV and 25%, with differences under 50% off and 85% right in sign). RPBE met it. Trends between faces are barely tested. No measured case had a halogen, a precursor or a large ligand, or was on Mo or a silicide.", "In all 26 whole reactions that were checked against tabulated enthalpies (of metal halides, carbonyls and RuO₄), all four methods put the way from the gaseous precursor to the film too far uphill, by a mean 1.6 to 1.9 eV a molecule (47% to 57% of the mean size). Their spread doesn't show this error, and how it's shared among the steps is unknown.", "A random 162 steps were searched again on PET-MAD alone, about three times as hard and from another seed. In rev-vdW-DF2 its top was over 0.1 eV lower (about 14% of a typical barrier) in 24, and that much higher in 11. Only 10 of the lower ones were converged saddles that lead to the products, and those were at most 0.5 eV lower.", "As a test of the program alone, VASP made r²SCAN+rVV10 single points on the same structures for 1099 steps of smaller fragments without spin. Its barriers differed from our DFT code's by a mean 0.004 eV (0.6% of their mean size), and by at most 0.03."], "outcome": "On the lowest proposed path DFT couldn't converge this step's saddle, so the barrier is only an estimate, which may be too high or too low. The top is no stationary point: DFT relaxed it with its reacting coordinates held where PET-MAD's path was highest, and with springs on any other bond within the adsorbate that was about to part. ", "reaction_energy_eV": {"rev-vdW-DF2": 0.06, "r²SCAN+rVV10": -0.06, "optB88-vdW": 0.1, "RPBE": 0.3, "range": "0.36 eV, 277% of their mean size (0.16 eV without RPBE)", "signs": "differ"}, "in_rev-vdW-DF2": {"apart": {"Rh(acac)(cod)*": "Rh to 5 Rh; C to 1 Rh (×4); O to 1 Rh (×2); H to 1 Rh", "O*": "O to 2 Rh", "Rh(cod)*": "Rh to 5 Rh", "CH3C(O)2CHC(CH3)O*": "C to 1 Rh (×2); O to 2 Rh (×3)"}, "at_the_top": {"bonds_to_the_slab_Å": {"Rh1–Rh(s)": [2.77, 2.8], "C6–Rh(s)": [2.15], "O7–Rh(s)": [2.22], "C8–Rh(s)": [2.17], "C10–Rh(s)": [2.09], "O15–Rh(s)": [2.08], "O36–Rh(s)": [1.94, 2.1, 2.11]}, "own_bonds_Å": {"C2–C6": 1.52, "Rh1–O7": 2.3, "C6–O7": 1.38, "C6–C8": 1.49, "C8–C10": 1.46, "C10–C11": 1.51, "Rh1–O15": 2.19, "C10–O15": 1.38, "Rh1–C16": 2.1, "Rh1–C18": 2.14, "C16–C18": 1.42, "C18–C20": 1.52, "C20–C23": 1.54, "Rh1–C26": 2.12, "C23–C26": 1.51, "Rh1–C28": 2.1, "C26–C28": 1.42, "C28–C30": 1.52, "C16–C33": 1.51, "C30–C33": 1.54}, "bader_charge_e": -1.07, "bader_charges_e": {"Rh1": 0.58, "C2": 0.02, "C6": 0.49, "O7": -1.01, "C8": -0.11, "C10": 0.5, "C11": 0.05, "O15": -1.0, "C16": -0.07, "C18": -0.09, "C20": 0.04, "C23": 0.04, "C26": -0.07, "C28": -0.07, "C30": 0.05, "C33": 0.06, "O36": -0.77}, "work_function_eV": {"clean": 5.14, "with_it": 4.13}, "d_band_centre_of_the_bonded_atoms_when_clean_eV": -1.72, "largest_move_of_a_slab_atom_Å": 0.26, "wavenumbers_cm-1": "33 38 53 69 81 90 104 141 167 175 180 195 219 219 228 233 240 251 264 286 325 334 339 348 362 375 389 423 456 473 486 500 504 519 562 575 630 666 680 769 769 784 811 817 825 850 859 865 875 928 944 957 966 977 985 987 994 1010 1051 1056 1068 1135 1137 1154 1165 1170 1193 1210 1220 1222 1274 1284 1308 1316 1326 1347 1348 1351 1366 1394 1399 1400 1415 1418 1424 1430 1440 1448 1458 2841 2865 2895 2898 2906 2924 2932 2951 2954 2958 2971 2987 2994 3007 3010 3020 3031 3034 3043"}}, "notes": ["Whatever has over nine atoms other than H is in a wider cell than the rest. Each energy is taken against its own cell's clean slab."], "run_times": ["a search for a fragment's poses with the learned potential PET-MAD (155 atoms): 2,779 s on 16 vCPUs (AMD EPYC).", "a search for a step's saddles with the learned potential PET-MAD, 2 runs (156 atoms): 7,628 to 15,941 s each on 16 vCPUs (AMD EPYC, Intel Xeon).", "rev-vdW-DF2 search for a saddle and its ends in our DFT code, with the learned potential PET-MAD choosing the steps, 2 runs (156 atoms): 4,927 to 19,882 s each on 16 vCPUs (AMD EPYC).", "rev-vdW-DF2 relaxation of a slab in our DFT code (120 atoms): 124 s on 16 vCPUs (AMD EPYC).", "rev-vdW-DF2 single point on a slab in our DFT code, with a search for lower electronic states, 3 runs (120 to 156 atoms): 92 to 891 s each on 16 vCPUs (AMD EPYC, Intel Xeon).", "r²SCAN+rVV10 single point on a slab in our DFT code, with a search for lower electronic states, 2 runs (120 to 156 atoms): 231 to 552 s each on 16 vCPUs (AMD EPYC, Intel Xeon).", "optB88-vdW single point on a slab in our DFT code, with a search for lower electronic states, 2 runs (120 to 156 atoms): 150 to 151 s each on 16 vCPUs (AMD EPYC).", "RPBE single point on a slab in our DFT code, with a search for lower electronic states, 2 runs (120 to 156 atoms): 76 to 103 s each on 16 vCPUs (AMD EPYC, Intel Xeon).", "searches for saddles and their ends with a learned potential, and not DFT (156 atoms): 33 s on one shared H100.", "rev-vdW-DF2 relaxation of a held top in our DFT code, with the learned potential PET-MAD choosing the steps (156 atoms): 232 s on 16 vCPUs (AMD EPYC).", "rev-vdW-DF2 force constants of an adsorbate by finite differences in our DFT code, 6 runs (156 atoms): 2,052 to 4,039 s each on 16 vCPUs (AMD EPYC, Intel Xeon)."]}